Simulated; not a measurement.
{"formula": "Ca4ScSe5", "space_group": "I4/mmm", "property": "optical response and colour of a metal", "method": {"name": "r²SCAN+rVV10", "program": "dft", "known_error": "In our tests on 21 metals, its reflectance near 633 nm missed the measured one by 4 percentage points in the median, but by 19 to 28 in copper, TiN and AuAl₂, and in an earlier test by 38 in VN."}, "notes": ["The spectrum is that of independent particles, without local fields or spin–orbit coupling. The free electrons' damping isn't calculated, but taken as 0.1 eV. The transitions between bands are smeared by 0.1 eV, and their lifetimes, which would smooth peaks and dips, are left out.", "A reflectance is a flat surface's at normal incidence, and the colour is that of its mirror reflection in daylight. They and ε are means over polarisations. The film is free-standing and has that mean ε, and the sunlight is AM1.5G. The sphere is far smaller than the wavelength, and a value for a range is a mean over photon energy.", "The lowest plasmon is taken as the first energy at which ε₁ rises through zero with an ε₂ under 2, or under 5 if that zero is sharp. The strongest peak of energy loss can lie far higher."], "values": {"unscreened_plasma_energy_of_free_electrons_eV": 2.18, "least_unscreened_plasma_energy_over_polarisations_eV": 0.76, "polarisation_of_plasmon_and_onset": "across c", "lowest_plasmon_eV": 1.07, "interband_onset_eV": 1.13, "width_of_clear_window_above_plasmon_eV": 0.07, "reflectance_percent": {"450 nm": 18, "550 nm": 15, "633 nm": 12, "650 nm": 12}, "permittivity_at_633_nm": {"ε1": 4.3, "ε2": 0.52}, "interband_ε2": {"0.5 eV": 0.04, "0.75 eV": 10, "1 eV": 4.6, "1.25 eV": 2.0, "1.5 eV": 0.79, "2 eV": 0.42, "3 eV": 0.1, "5 eV": 6.7}, "colour_CIELAB": {"L*": 45, "a*": 0, "b*": -9, "C*": 9}, "sunlight_absorbed_by_an_opaque_piece_percent": 78, "daylight_through_a_10_nm_film_percent": 91, "width_of_hyperbolic_range_eV": 0.43, "absorption_of_a_small_sphere_in_water_um2_per_um3": {"400 to 700 nm": 0.93, "700 to 1350 nm": 9.3}, "mean_interband_ε2_from_800_to_2500_nm": 3.9}, "structure": {"cell": {"a": 4.103, "c": 29.044}, "sites": [["Ca", "4e", 0, 0, 0.1987], ["Ca", "4e", 0, 0, 0.4019], ["Sc", "2a", 0, 0, 0], ["Se", "2b", 0, 0, 0.5], ["Se", "4e", 0, 0, 0.0954], ["Se", "4e", 0, 0, 0.3007]], "relaxed_in": "r²SCAN+rVV10", "starting_structure": "a calculated one from the Alexandria database"}, "ground_state": {"method": "r²SCAN+rVV10", "program": "dft", "energy_above_hull_meV_per_atom": 46, "magnetic_order": "none"}, "notes_on_the_results": {"notes": ["The free electrons' plasma energy is 2.18 eV (2.6 across c and 0.8 along c). The plasmon is given for light polarised across c, where the crystal conducts best. With the transitions between bands, the lowest plasmon lies at 1.07 eV, where that polarisation's ε₁ rises through zero and ε₂, with the free electrons' part, is 1.5. By axis, the lowest plasmons are: 1.07 eV across c and none under 8 eV (a zero at 0.18 eV is too damped) along c.", "Up to 8 eV, the mean ε₂ of the transitions between bands has local peaks of 11 at 0.8 eV, 0.61 at 2.2 eV, 7.5 at 4.8 eV and 7.5 at 6.6 eV. For light polarised across c, the ε₂ of the transitions between bands first reaches 1 at 1.13 eV. It stays under 1 from the plasmon up to 1.13 eV, which is a clear window of 0.07 eV, less than the transitions are smeared by.", "Between 0.5 and 5 eV, a small sphere of it in water absorbs with its most prominent peak at 0.83 eV, where its cross-section for each volume is 30 μm² per μm³ and ε is −3.4 + 2.0i for the polarisation that absorbs most. The sphere's plasmon needs ε₁ near −3.5 and a small ε₂.", "From 0.3 eV, the lowest energy that is looked at, to 0.73 eV the crystal is hyperbolic: ε₁ is negative for one polarisation and positive for another, and in both larger in size than ε₂. The loss matters least at 0.56 eV, where ε is −15 + 3.8i across c and 21 + 0.91i along c. Its upper end is set by the positive ε₁, and just beyond it ε is 26 + 27i along c."]}, "run_times": {"this_property": ["r²SCAN+rVV10 single point with independent-particle optics (10 atoms, 256 k-points, 128-point k-mesh for the optics, 161 bands, k·p interpolation between the k-points): 1.7 min on 4 vCPUs (AMD EPYC)."]}}